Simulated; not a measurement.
{"material": "amorphous Si₀.₉Y₀.₁O₁.₉₅ on GaN", "family": "amorphous insulators on GaN and silicon carbide", "design": {"channel": "GaN", "host": "Si", "guest": "Y", "share": 0.1, "nitrogen": 0}, "what": "one cell of amorphous Si₀.₉Y₀.₁O₁.₉₅", "formula": "Y4O76Si35", "method": "Quenched from the melt with the learned potential PET-MAD, which also gave the vibrations, and relaxed with its cell in r²SCAN (our DFT code). The gap with vibrations is from one snapshot, so its difference from the gap at rest is noisy. A gap is at Γ. It passes over one filled level for every 20 anions, and up to as many empty ones that are spread over fewer than ten atoms. The optical permittivity is from r²SCAN in VASP.", "check_against_measurements": {"summary": "Barriers for holes were compared with 18 photoemission values from three groups, mostly of simple oxides on GaN. A change of insulator within one group's values was 0.63 eV off, against 1.03 eV for predicting no change, but among the metal oxides alone it was hardly better than predicting no change. Barriers for electrons failed the same check (1.6 eV off, no better than no change), and oxynitrides, the interface's own dipole and the other properties are unchecked.", "properties": {"barrier for holes": {"bar": "missed, with an error in a change of 0.63 eV, where 0.5 was allowed and predicting no change gives 1.03", "least_change_taken_as_resolved": "0.65 eV"}}, "failed": {"barrier for electrons": "an error in a change of 1.63 eV, against a bar of 0.50 and 1.60 for predicting no change"}}, "known_limit": "Against 12 measured cases on GaN and SiC, ten of this method's conduction edges were within about 0.8 eV, as often high as low. MgO's was about 3 eV too low, and that of an oxide of Al and Ti 1.5 eV too high. So a change in the barrier for electrons between insulators was no better than predicting none.", "caveats": ["By our own rule, a cell is partly crystallised if its cations' strongest Bragg peak is over half a perfect crystal's. Glassy ones have 0.15 to 0.4 of it, and some lie between.", "The hybrid's gaps of these glasses can miss those of real films by about 2 eV either way. Silica's is 9.9 eV against a measured 8.9 (Afanas'ev and Stesmans, 2000), and MgO's barriers on GaN are 2.3 eV for holes and 0.1 for electrons, against a measured 1.2 and 2.8 (Supardan and colleagues, 2019)."], "quench_ps": 13.8, "partly_crystallised": false, "density_g_cm3": 2.407, "optical_permittivity_zz": 2.242, "gap_ev": {"r2scan": 5.986, "hse06": 6.467, "dielectric_dependent_pbe0": 9.235, "dielectric_dependent_pbe0_with_vibrations": 9.862}, "cations": {"Si": {"anions_around": 4.0, "median_bond_angstrom": 1.619}, "Y": {"anions_around": 6.0, "median_bond_angstrom": 2.312}}, "largest_force_left_ev_angstrom": 0.039, "structure_from_learned_potential": {"lattice_angstrom": [[12.032, 0.0, 0.0], [0.0, 12.032, 0.0], [0.0, 0.0, 12.032]], "sites_fractional": [["O", 0.3273, 0.3166, 0.3467], ["O", 0.1184, 0.3326, 0.1205], ["O", 0.7556, 0.4858, 0.4709], ["O", 0.1436, 0.6308, 0.3442], ["Si", 0.2669, 0.6763, 0.3675], ["O", 0.5362, 0.4997, 0.5072], ["O", 0.7614, 0.0096, 0.775], ["Si", 0.0125, 0.9228, 0.4445], ["Si", 0.0199, 0.425, 0.1162], ["Si", 0.3505, 0.079, 0.0593], ["O", 0.2022, 0.802, 0.9223], ["Si", 0.8147, 0.8931, 0.8096], ["Si", 0.6862, 0.6658, 0.2654], ["O", 0.6475, 0.9765, 0.9798], ["Si", 0.8975, 0.4262, 0.9649], ["O", 0.3473, 0.106, 0.3871], ["Si", 0.6202, 0.3242, 0.7473], ["Y", 0.7719, 0.8389, 0.0771], ["Si", 0.226, 0.2864, 0.0537], ["Si", 0.6161, 0.4264, 0.2052], ["O", 0.4925, 0.3949, 0.2398], ["O", 0.892, 0.1754, 0.721], ["O", 0.8961, 0.9105, 0.9187], ["O", 0.5528, 0.1592, 0.2989], ["Si", 0.6622, 0.4795, 0.9512], ["Si", 0.2489, 0.6766, 0.9161], ["O", 0.8972, 0.3666, 0.0895], ["O", 0.7498, 0.0901, 0.5727], ["O", 0.6405, 0.5387, 0.2718], ["O", 0.9657, 0.8121, 0.506], ["O", 0.5822, 0.5831, 0.9198], ["Si", 0.9534, 0.2144, 0.8348], ["O", 0.0162, 0.5072, 0.2194], ["O", 0.3435, 0.9233, 0.5894], ["O", 0.2383, 0.62, 0.0383], ["O", 0.6668, 0.948, 0.1992], ["Si", 0.3832, 0.3171, 0.6509], ["Si", 0.493, 0.6671, 0.9746], ["O", 0.2267, 0.3359, 0.9292], ["O", 0.673, 0.3982, 0.6489], ["O", 0.8672, 0.8393, 0.7016], ["O", 0.6734, 0.2015, 0.7459], ["O", 0.7877, 0.6697, 0.353], ["O", 0.5189, 0.8959, 0.799], ["Si", 0.9709, 0.0111, 0.9775], ["O", 0.2588, 0.7916, 0.434], ["O", 0.173, 0.5793, 0.5844], ["O", 0.5482, 0.7883, 0.9909], ["O", 0.2359, 0.1508, 0.0579], ["O", 0.1054, 0.4166, 0.3978], ["O", 0.4567, 0.1259, 0.9953], ["Y", 0.5951, 0.0946, 0.0984], ["Si", 0.3609, 0.381, 0.236], ["O", 0.0986, 0.9895, 0.9444], ["O", 0.4138, 0.0557, 0.1824], ["O", 0.6061, 0.7662, 0.3136], ["O", 0.488, 0.3201, 0.7323], ["O", 0.9194, 0.0202, 0.457], ["O", 0.7935, 0.5094, 0.9442], ["O", 0.1974, 0.2359, 0.5051], ["Si", 0.1855, 0.9057, 0.0052], ["Si", 0.6586, 0.2348, 0.3469], ["O", 0.446, 0.6173, 0.0899], ["Si", 0.0581, 0.5269, 0.3479], ["O", 0.1288, 0.9483, 0.5083], ["O", 0.9533, 0.9951, 0.1108], ["O", 0.4093, 0.2414, 0.5433], ["O", 0.3145, 0.7057, 0.2416], ["O", 0.1957, 0.6272, 0.8043], ["O", 0.1028, 0.4052, 0.7425], ["O", 0.1329, 0.8707, 0.1238], ["O", 0.3085, 0.9578, 0.0181], ["O", 0.9562, 0.5642, 0.4287], ["Si", 0.5979, 0.8787, 0.9007], ["Si", 0.6469, 0.4263, 0.5197], ["Si", 0.1724, 0.3139, 0.8061], ["Si", 0.3224, 0.6121, 0.1464], ["O", 0.0321, 0.9105, 0.312], ["O", 0.0866, 0.2086, 0.8251], ["Si", 0.8309, 0.5959, 0.4556], ["Si", 0.9207, 0.7493, 0.6165], ["O", 0.6423, 0.3773, 0.8678], ["Si", 0.7882, 0.0462, 0.4518], ["O", 0.9008, 0.3336, 0.8681], ["Si", 0.4491, 0.0676, 0.3137], ["O", 0.0161, 0.4888, 0.9925], ["O", 0.9217, 0.793, 0.1584], ["O", 0.3499, 0.4407, 0.599], ["Si", 0.2334, 0.8686, 0.5413], ["Y", 0.3965, 0.8033, 0.7086], ["O", 0.6305, 0.3081, 0.4539], ["Si", 0.4153, 0.5517, 0.5431], ["O", 0.7109, 0.6901, 0.1381], ["O", 0.7185, 0.8162, 0.8668], ["O", 0.632, 0.4342, 0.0732], ["O", 0.8266, 0.6641, 0.5727], ["O", 0.7171, 0.9377, 0.4134], ["O", 0.3384, 0.3155, 0.1209], ["O", 0.0138, 0.688, 0.6903], ["Si", 0.77, 0.1208, 0.7008], ["O", 0.431, 0.6517, 0.6282], ["O", 0.2994, 0.4983, 0.2132], ["O", 0.3854, 0.686, 0.8897], ["Si", 0.3125, 0.2239, 0.4466], ["Si", 0.0107, 0.8865, 0.1819], ["Si", 0.6258, 0.899, 0.32], ["O", 0.2049, 0.7854, 0.6523], ["O", 0.5061, 0.9539, 0.3526], ["O", 0.3519, 0.5897, 0.4292], ["Y", 0.1501, 0.4012, 0.5667], ["O", 0.6883, 0.3152, 0.2418], ["O", 0.2766, 0.2802, 0.724], ["O", 0.7594, 0.1481, 0.3659], ["O", 0.9211, 0.1268, 0.9345], ["Si", 0.1459, 0.6624, 0.6803]]}, "structure_after_r2scan": {"lattice_angstrom": [[12.252, 0.197, -0.131], [0.197, 12.152, 0.066], [-0.131, 0.066, 11.84]], "sites_fractional": [["O", 0.3554, 0.3252, 0.3521], ["O", 0.1139, 0.3325, 0.1247], ["O", 0.7514, 0.487, 0.4825], ["O", 0.1319, 0.6329, 0.3361], ["Si", 0.2537, 0.6734, 0.3644], ["O", 0.5293, 0.4942, 0.5008], ["O", 0.7595, 0.0111, 0.7755], ["Si", 0.009, 0.9254, 0.449], ["Si", 0.0152, 0.424, 0.1098], ["Si", 0.3376, 0.0673, 0.0731], ["O", 0.2054, 0.8013, 0.9253], ["Si", 0.8152, 0.8943, 0.8085], ["Si", 0.6826, 0.6647, 0.2708], ["O", 0.6402, 0.977, 0.9725], ["Si", 0.8991, 0.4256, 0.9508], ["O", 0.3613, 0.1151, 0.3961], ["Si", 0.6163, 0.3268, 0.7555], ["Y", 0.7608, 0.8364, 0.0777], ["Si", 0.2179, 0.2787, 0.0614], ["Si", 0.6211, 0.4333, 0.2061], ["O", 0.4998, 0.3898, 0.2095], ["O", 0.8838, 0.1728, 0.7134], ["O", 0.898, 0.9125, 0.9172], ["O", 0.5574, 0.1654, 0.2992], ["Si", 0.6693, 0.4842, 0.9496], ["Si", 0.2573, 0.6791, 0.9132], ["O", 0.8975, 0.3662, 0.0779], ["O", 0.7387, 0.0888, 0.5712], ["O", 0.6274, 0.5438, 0.2794], ["O", 0.9659, 0.8129, 0.5056], ["O", 0.5835, 0.5853, 0.9182], ["Si", 0.9541, 0.2124, 0.8228], ["O", 0.0067, 0.5091, 0.2109], ["O", 0.3414, 0.9175, 0.5762], ["O", 0.2499, 0.6158, 0.0332], ["O", 0.6575, 0.9461, 0.1967], ["Si", 0.3842, 0.3194, 0.6612], ["Si", 0.4975, 0.6717, 0.9737], ["O", 0.2143, 0.3194, 0.9319], ["O", 0.6625, 0.4034, 0.657], ["O", 0.8617, 0.8383, 0.6982], ["O", 0.67, 0.2041, 0.7474], ["O", 0.789, 0.6582, 0.3535], ["O", 0.525, 0.8922, 0.7837], ["Si", 0.9714, 0.0107, 0.9753], ["O", 0.2422, 0.788, 0.4298], ["O", 0.1676, 0.5869, 0.5799], ["O", 0.5528, 0.7904, 0.9844], ["O", 0.2271, 0.1446, 0.0753], ["O", 0.1218, 0.4204, 0.3824], ["O", 0.4334, 0.1038, 0.9929], ["Y", 0.5778, 0.0882, 0.0903], ["Si", 0.372, 0.38, 0.2308], ["O", 0.0978, 0.985, 0.9477], ["O", 0.4161, 0.0564, 0.1922], ["O", 0.6118, 0.7694, 0.3236], ["O", 0.4854, 0.3261, 0.7484], ["O", 0.9179, 0.0231, 0.4686], ["O", 0.7959, 0.5104, 0.9256], ["O", 0.2147, 0.2497, 0.5036], ["Si", 0.1776, 0.8961, 0.0152], ["Si", 0.6619, 0.2382, 0.3492], ["O", 0.4522, 0.6291, 0.0932], ["Si", 0.0558, 0.5254, 0.3389], ["O", 0.124, 0.9491, 0.5131], ["O", 0.9533, 0.9997, 0.1103], ["O", 0.4212, 0.2453, 0.5553], ["O", 0.3062, 0.704, 0.2406], ["O", 0.2044, 0.6275, 0.8024], ["O", 0.1078, 0.4049, 0.7368], ["O", 0.1144, 0.853, 0.1244], ["O", 0.294, 0.9454, 0.0511], ["O", 0.9551, 0.5425, 0.4278], ["Si", 0.5997, 0.8785, 0.8917], ["Si", 0.6434, 0.4269, 0.523], ["Si", 0.1704, 0.3069, 0.8015], ["Si", 0.3305, 0.6138, 0.1454], ["O", 0.0263, 0.9174, 0.3148], ["O", 0.0839, 0.2051, 0.8045], ["Si", 0.8345, 0.5857, 0.4593], ["Si", 0.9241, 0.7504, 0.6173], ["O", 0.6435, 0.375, 0.8786], ["Si", 0.7884, 0.0466, 0.4534], ["O", 0.9053, 0.3334, 0.8542], ["Si", 0.4598, 0.0743, 0.3223], ["O", 0.0138, 0.4858, 0.9829], ["O", 0.9058, 0.8037, 0.1697], ["O", 0.3493, 0.442, 0.6039], ["Si", 0.2292, 0.8667, 0.5378], ["Y", 0.4032, 0.8015, 0.6975], ["O", 0.6357, 0.3075, 0.4606], ["Si", 0.4116, 0.5476, 0.5408], ["O", 0.7046, 0.6901, 0.1416], ["O", 0.7229, 0.8188, 0.8672], ["O", 0.657, 0.4515, 0.0792], ["O", 0.8417, 0.6579, 0.5743], ["O", 0.7292, 0.9364, 0.4102], ["O", 0.3305, 0.3086, 0.1255], ["O", 0.0213, 0.6996, 0.6972], ["Si", 0.7634, 0.1218, 0.6999], ["O", 0.431, 0.6469, 0.6244], ["O", 0.3143, 0.4993, 0.2105], ["O", 0.3901, 0.6923, 0.8868], ["Si", 0.3299, 0.2341, 0.4516], ["Si", 0.9998, 0.8884, 0.1849], ["Si", 0.6311, 0.9005, 0.3237], ["O", 0.2102, 0.7861, 0.6528], ["O", 0.5192, 0.9621, 0.3662], ["O", 0.339, 0.586, 0.4293], ["Y", 0.1547, 0.4107, 0.5592], ["O", 0.6936, 0.3251, 0.2516], ["O", 0.2811, 0.2773, 0.7299], ["O", 0.7608, 0.1479, 0.3648], ["O", 0.9284, 0.1281, 0.9271], ["Si", 0.1496, 0.6679, 0.68]]}, "run_times": ["r²SCAN and HSE06 on the channel's crystal in our DFT code (4 atoms): 11 s on 16 vCPUs (Intel Xeon).", "melt, quench and vibrations of the glass with PET-MAD, 6 runs (115 atoms): 2,351 to 2,452 s each on 4 vCPUs (AMD EPYC).", "r²SCAN relaxation of the glass in our DFT code, 6 runs (115 atoms): 103 to 440 s each on 16 vCPUs (AMD EPYC).", "levels of the glass in our DFT code, once with HSE06 and twice with dielectric-dependent PBE0, 6 runs (115 atoms): 226 to 365 s each on 16 vCPUs (AMD EPYC).", "melt and quench of the insulator on the channel with PET-MAD, 10 runs (295 atoms): 897 to 1,769 s each on 16 vCPUs (AMD EPYC, Intel Xeon).", "r²SCAN relaxation of the stack in our DFT code, 10 runs (385 atoms): 435 to 673 s each on 16 vCPUs (AMD EPYC, Intel Xeon)."]}